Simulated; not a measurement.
{"film": "amorphous InGaZnO₄ (cooled at 3 K/ps)", "defect": "one added H", "method": "Plane-wave PAW DFT in VASP 6.6.1, with the potentials In_d, Ga_d_GW, Zn, O and H, at 450 eV, in a periodic amorphous cell of about 72 metal atoms, made self-consistent at the one k-point (¼, ¼, ¼). Each run begins with a rough one in PBEsol, which in a charged cell gives a BRMIX warning, as it starts from neutral atoms. Every run is a single point at a structure that r²SCAN relaxed in our DFT code, in a cell that a learned potential had quenched. A defect's structure is a minimum from a search about one site. It needn't be the lowest there, nor its charge the stable one. The cell has one defect for about 100 O, and a uniform background cancels any charge. Its O are matched to the perfect film's by the least movement, which also names any vacant site, and a distance from the defect is from the nearest of that site and its H. r²SCAN and LAK are meta-GGAs, and HSE06 is a screened hybrid. A quadrupole coupling, as NMR sees it, is C_Q = eQV_zz/h, where V_zz is the largest principal value in size of the electric field gradient at the nucleus, with the atoms at rest and no spin. η is that tensor's asymmetry, from 0 to 1, and near 1 the sign of C_Q means little. Q is 2.85783 for ²H, −25.58 for ¹⁷O, 772 for ¹¹⁵In, 107 for ⁷¹Ga and 122 for ⁶⁷Zn, in mb (Pyykkö, Mol. Phys. 116, 1328, 2018), the last good to 8%. The cores are frozen, so their polarisation is left out. The atoms described are any H, any hydroxyl's O, the nearest metal to any H on metal and, where electrons are trapped, the nearby metal or pair of metals whose spheres gain most s electrons in r²SCAN. Beside an H, those must also match the metals that hold the electrons in our DFT code. If that leaves no O or no metal, the most changed one is added, which is that within 4 Å whose 1s level the defect moves most, up or down. In, Ga and Zn count as bonded to O within 2.65, 2.35 and 2.5 Å, and to H within 2.45, 2.2 and 2.25, and H to O within 1.3.", "film's_making": "The film is modelled by 8 cubic, periodic and stoichiometric cells of 168 atoms, with no surface and no hydrogen of their own. A learned potential cooled each from a melt, at 3 K/ps from 1,900 to 700 K, at no pressure. r²SCAN relaxed the cells to zero pressure, though a cube keeps a shear stress of about 1 GPa, and aged them: it put a vacancy (neutral, and +2) or a proton at each O, or a hydride beside each metal atom, relaxed, undid that and relaxed again, and kept any form that was over 0.04 eV lower with no O–O or metal–metal bond. A wider search can still find lower ones. A sputtered or ALD film isn't made so, and its structure may differ.", "known_errors": "Against PySCF's r²SCAN with all electrons in 11 small molecules, the gradients at In, Ga and Zn were on average 10 to 12% too small with the usual potentials, and 2 to 4% with semicore ones, which free the next s and p shells. With either they were about 4% too small at O, and 3% too large at H. In four cells of amorphous InGaZnO₄, semicore potentials raised In's by 10%, Ga's by 9% and Zn's by 4%. No value here is corrected for that. In five defects' cells with the usual potentials, a cutoff of 600 eV or four k-points moved an element's in r²SCAN by under 1% on average. No larger cell was tried, and no second code has repeated a film.", "lab_check": "Against seven measured couplings of Zn, Ga and O in crystalline oxides and hydroxides, r²SCAN's median miss was 20%, which misses our bar of 15%, LAK's 20% and HSE06's 18%. r²SCAN's were 20 to 26% too small at three Ga, 43% at the one Zn, and up to 17% too large at three O. With semicore potentials, which we tried afterwards, its median miss was 18%. We found none at In or H, or in a film.", "series": "Quadrupole couplings: added H atoms in amorphous InGaZnO₄ (cooled at 3 K/ps)", "cell": {"name": "cell 5, site 91", "atoms_with_no_defect": "In24 Ga24 Zn24 O96", "side_Å": 12.88, "film's_density_g/cm³": 5.88}, "charge": "−1", "hydrogen_is": "H on metal", "atoms_within_4_Å_of_the_defect_or_described_below,_by_their_numbers_in_this_cell,_xyz_in_Å": "H 168: 0.00 0.00 0.00; Zn 49: -0.31 1.24 1.03; Zn 57: -0.17 -1.31 1.16; O 91: -1.80 0.31 -1.77; O 124: -1.13 0.11 2.41; O 82: 0.71 -2.51 -0.86; Ga 42: 1.05 -1.27 -2.26; O 72: 1.72 -1.57 1.64; O 84: 2.81 0.00 -0.75; O 140: 1.29 2.18 1.51; Ga 33: -2.85 -0.57 -0.56; O 160: -2.04 -2.14 -0.10; In 12: -1.25 2.31 -1.68; O 146: -1.58 2.65 0.41; O 106: 1.35 0.48 -2.82; Ga 43: 2.53 1.59 -1.65; O 139: 1.09 2.88 -1.56; O 148: -0.53 -1.81 -3.10; O 154: -0.90 -2.82 2.24; In 23: 3.50 -0.38 1.18; O 167: -3.74 0.31 0.83; In 11: -1.17 -3.36 -1.77", "about_this_form": ["This form came from a search for H on metal, which usually isn't the lowest at this charge: in r²SCAN a hydroxyl beside a metal–metal bond is often lower."], "nuclei": [{"nucleus": "²H of atom 168", "is": "an H on metal", "neighbours_(and_how_many_O_each_metal_has)": "Zn at 1.64 Å (3 O), Zn at 1.76 Å (4 O); nearest O at 2.54 and 2.66 Å", "C_Q_MHz": {"r²SCAN": -0.042, "LAK": -0.043, "HSE06": -0.043}, "η": {"r²SCAN": 0.86, "LAK": 0.87, "HSE06": 0.84}}, {"nucleus": "¹⁷O of atom 91", "is": "the most changed O within 4 Å", "neighbours_(and_how_many_O_each_metal_has)": "Ga at 1.83 Å (4 O), In at 2.07 Å (5 O), Zn at 2.31 Å (5 O)", "from_the_defect_Å": 2.54, "in_the_perfect_film": "Ga at 1.87 Å (4 O), Zn at 2.06 Å (4 O), In at 2.12 Å (5 O)", "moved_from_there_Å": 1.22, "in_the_perfect_film_in_r²SCAN": {"C_Q_MHz": 4.18, "η": 0.85}, "C_Q_MHz": {"r²SCAN": -4.82, "LAK": -4.66, "HSE06": -4.98}, "η": {"r²SCAN": 0.86, "LAK": 0.85, "HSE06": 0.85}}, {"nucleus": "⁶⁷Zn of atom 49", "is": "the nearest metal to an H on metal", "neighbours": "O at 1.91, 1.96 and 2.00 Å; H at 1.64 Å; nearest metal Zn at 2.56 Å", "from_the_defect_Å": 1.64, "in_the_perfect_film": "O at 1.92, 1.93, 2.02 and 2.06 Å; nearest metal Zn at 2.85 Å", "moved_from_there_Å": 0.23, "in_the_perfect_film_in_r²SCAN": {"C_Q_MHz": 24.7, "η": 0.35}, "C_Q_MHz": {"r²SCAN": -14.0, "LAK": -14.1, "HSE06": -14.4}, "η": {"r²SCAN": 0.73, "LAK": 0.75, "HSE06": 0.72}}], "other_atoms_within_4_Å": {"columns": "the atom (and its neighbours), its distance from the defect in Å, C_Q in MHz in the perfect film in r²SCAN, the same here in r²SCAN, LAK and HSE06, and η here in r²SCAN", "rows": ["Zn 57 (4 O and 1 H, was 5 O) 1.76 -15.4 20.2 20.9 20.8 0.57", "O 124 (InZn3) 2.66 -2.96 -2.95 -2.79 -3.13 0.63", "O 82 (In2Ga, was In2GaZn) 2.75 3.03 4.48 4.25 4.72 0.65", "Ga 42 (4 O) 2.80 27.4 26.9 27.0 27.8 0.73", "O 72 (In3Zn) 2.85 -1.84 1.76 1.69 1.85 0.43", "O 84 (InGa2) 2.91 3.13 3.96 3.73 4.14 0.26", "O 140 (InGaZn) 2.95 3.71 3.24 2.99 3.37 0.64", "Ga 33 (4 O) 2.96 12.3 13.3 13.5 14.0 0.42", "O 160 (InGa2Zn) 2.96 -3.90 -4.15 -3.92 -4.33 0.67", "In 12 (5 O) 3.11 -299 -221 -218 -234 0.91", "O 146 (InGaZn2) 3.12 -2.14 -3.53 -3.35 -3.71 0.48", "O 106 (Ga2Zn) 3.17 -4.55 -4.98 -4.77 -5.11 0.68", "Ga 43 (5 O) 3.41 11.0 11.2 11.2 11.3 0.75", "O 139 (In2GaZn) 3.45 2.42 2.30 2.24 2.30 0.66", "O 148 (InGa2) 3.63 5.17 5.44 5.15 5.62 0.42", "O 154 (Ga2Zn) 3.71 4.26 4.70 4.28 4.93 0.44", "In 23 (5 O) 3.72 411 420 413 440 0.24", "O 167 (In2GaZn) 3.84 -2.16 -2.98 -2.81 -3.13 0.79", "In 11 (6 O) 3.97 173 172 169 182 0.51"]}, "run_times": ["r²SCAN ground state, with core levels and field gradients, in VASP, 2 runs (168 to 169 atoms): 863 to 866 s each on 16 vCPUs (AMD EPYC).", "LAK ground state, with core levels and field gradients, in VASP (169 atoms): 637 s on 16 vCPUs (AMD EPYC).", "HSE06 ground state, with core levels and field gradients, in VASP (169 atoms): 2,595 s on 16 vCPUs (Intel Xeon)."]}